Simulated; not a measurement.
{"formula": "La3SbS2", "space_group": "Immm", "property": "plasma frequency and Fermi velocity", "method": {"name": "r²SCAN+rVV10", "program": "The DFT code and BoltzTraP2 26.3.1", "known_error": "In our tests on 28 metals, its plasma frequencies missed the measured ones by 13% in the median and were mostly too high, most of all in the magnets Fe and FeSn, at 1.7 and 2.6 times the measured."}, "notes": ["BoltzTraP2 interpolated the bands from 484 irreducible k-points. The sums over the Fermi surface are at 300 K, without spin–orbit coupling. The plasma frequency is Drude's, unscreened. All electrons are taken to have one mean free path λ, which isn't calculated. Correlations that make electrons heavier are left out."], "values": {"plasma_frequency_eV": 4.3, "rms_fermi_velocity_1e5_m_per_s": 6.55, "resistivity_times_mean_free_path_1e-16_ohm_m2": 17.8, "lowest_plasma_frequency_eV": 3.98, "highest_plasma_frequency_eV": 4.47, "resistivity_times_mean_free_path_along_best_axis_1e-16_ohm_m2": 16.6, "resistivity_times_mean_free_path_along_worst_axis_1e-16_ohm_m2": 20.0}, "structure": {"cell": {"a": 4.31, "b": 6.15, "c": 12.871}, "sites": [["La", "2a", 0, 0, 0], ["La", "4i", 0, 0, 0.3202], ["Sb", "2d", 0.5, 0, 0.5], ["S", "4j", 0.5, 0, 0.1633]], "relaxed_in": "r²SCAN+rVV10", "starting_structure": "a calculated one from the Alexandria database"}, "ground_state": {"method": "r²SCAN+rVV10", "program": "dft", "energy_above_hull_meV_per_atom": 57, "magnetic_order": "none"}, "notes_on_the_results": {"notes": ["The plasma frequency is 4.47 eV along b, 4.43 along a and 3.98 along c, with a root mean square of 4.30. On their own k-mesh, these sums have 0.47 states per eV and atom at the Fermi level.", "The resistivity times λ is 16.6 × 10⁻¹⁶ Ω m² along a, 17.1 along b and 20.0 along c, with a harmonic mean of 17.8."]}, "run_times": {"this_property": ["r²SCAN+rVV10 single point with band energies (6 atoms, 243 k-points, bands at 77 k-points): 17 s on 4 vCPUs (AMD EPYC).", "r²SCAN+rVV10 single point with band energies, 4 runs (6 atoms, 243 k-points): from 7 s (bands at 192 k-points) to 13 s (bands at 320 k-points) on 16 vCPUs (AMD EPYC), summing to 41 s.", "BoltzTraP2, band interpolation and Boltzmann transport, 3 runs (6 atoms, 3 bands): from 4 s (77 irreducible k-points) to 6 s (484 irreducible k-points) on 4 vCPUs (AMD EPYC), summing to 15 s.", "Together these used 13 vCPU-minutes."]}}